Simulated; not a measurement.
{"series": "Ions by the loss of CF3 from PHₙ(CF3), in the gas", "what_changes": "the number of H ligands, n", "about": "These values are gathered from the members' own records, and the series may have further members that aren't given here. A pair of members is compared in the methods that have both. The methods disagree on it if two put it in opposite orders, each by more than any stated margin, and it's otherwise too close to tell if one is within that margin. Signs are counted likewise. A percentage is null where the mean size is within the margin. Agreement between methods doesn't show that they're right.", "quantities": [{"quantity": "the threshold at 0 K of dissociative attachment, with the electron on what is lost, in eV", "methods_and_checks": ["A threshold is the least energy that an electron has to bring for the parts at rest, with no barrier or resonance calculated, and a negative one means that the step gives out energy. Single points in PySCF, in a triple-zeta basis with diffuse functions (quadruple zeta for CCSD(T)), on ωB97X-D3(BJ) structures, with a shared spin–orbit shift and, unless the value is vertical, zero-point energy. A member may never have been made. Each ion has the lowest form that any start reached. Other isomers weren't searched for, and may lie lower. Thresholds of attachment aren't checked against measurements."], "members": [{"member": "e⁻ + P(CF3) → P + CF3⁻", "ωB97M-V": 0.89, "PBE0-D3(BJ)": 1.11, "r²SCAN-D4": 1.05, "B2GP-PLYP-D3(BJ)": 0.88, "CCSD(T)": 0.78}, {"member": "e⁻ + PH(CF3) → PH + CF3⁻", "ωB97M-V": 1.11, "PBE0-D3(BJ)": 1.25, "r²SCAN-D4": 1.19, "B2GP-PLYP-D3(BJ)": 1.09, "CCSD(T)": 1.05}, {"member": "e⁻ + PH2(CF3) → PH2 + CF3⁻", "ωB97M-V": 1.33, "PBE0-D3(BJ)": 1.43, "r²SCAN-D4": 1.31, "B2GP-PLYP-D3(BJ)": 1.31, "CCSD(T)": 1.31}], "agreement": {"margin": 0.05, "all methods": {"on_each_member's_sign": {"agree": 3, "disagree": 0}, "on_each_pair's_order": {"agree": 3, "disagree": 0}}, "PBE0-D3(BJ) against ωB97M-V": {"on_each_member's_sign": {"agree": 3, "disagree": 0}, "on_each_pair's_order": {"agree": 3, "disagree": 0}, "mean_difference": 0.153, "mean_absolute_difference_as_percent_of_the_mean_size": 13.8, "mean_absolute_difference_in_changes_between_members_as_percent_of_their_mean_size": 27.3}, "r²SCAN-D4 against ωB97M-V": {"on_each_member's_sign": {"agree": 3, "disagree": 0}, "on_each_pair's_order": {"agree": 3, "disagree": 0}, "mean_difference": 0.0733, "mean_absolute_difference_as_percent_of_the_mean_size": 7.8, "mean_absolute_difference_in_changes_between_members_as_percent_of_their_mean_size": 40.9}, "B2GP-PLYP-D3(BJ) against ωB97M-V": {"on_each_member's_sign": {"agree": 3, "disagree": 0}, "on_each_pair's_order": {"agree": 3, "disagree": 0}, "mean_difference": -0.0167, "mean_absolute_difference_as_percent_of_the_mean_size": 1.5, "mean_absolute_difference_in_changes_between_members_as_percent_of_their_mean_size": 2.3}, "CCSD(T) against ωB97M-V": {"on_each_member's_sign": {"agree": 3, "disagree": 0}, "on_each_pair's_order": {"agree": 3, "disagree": 0}, "mean_difference": -0.0633, "mean_absolute_difference_as_percent_of_the_mean_size": 5.7, "mean_absolute_difference_in_changes_between_members_as_percent_of_their_mean_size": 20.5}}}, {"quantity": "the threshold at 0 K of dissociative ionisation, in eV", "methods_and_checks": ["A threshold is the least energy that an electron has to bring for the parts at rest, with no barrier or resonance calculated, and a negative one means that the step gives out energy. Single points in PySCF, in a triple-zeta basis with diffuse functions (quadruple zeta for CCSD(T)), on ωB97X-D3(BJ) structures, with a shared spin–orbit shift and, unless the value is vertical, zero-point energy. A member may never have been made. Each ion has the lowest form that any start reached. Other isomers weren't searched for, and may lie lower. The check that follows covers only the members that are marked as within it. On 16 measured thresholds of dissociative ionisation (of halomethanes, three hydrides and three carbonyls), ωB97M-V is off by a mean of 0.25 eV (2.1%), which passes the limit of 3% that was set beforehand, as do its trends."], "members": [{"member": "e⁻ + P(CF3) → P⁺ + CF3 + 2 e⁻", "ωB97M-V": 12.98, "PBE0-D3(BJ)": 13.12, "r²SCAN-D4": 13.17, "B2GP-PLYP-D3(BJ)": 12.88, "CCSD(T)": 13.03}, {"member": "e⁻ + PH(CF3) → PH⁺ + CF3 + 2 e⁻", "ωB97M-V": 12.9, "PBE0-D3(BJ)": 13.0, "r²SCAN-D4": 13.08, "B2GP-PLYP-D3(BJ)": 12.81, "CCSD(T)": 12.94}, {"member": "e⁻ + PH2(CF3) → PH2⁺ + CF3 + 2 e⁻", "ωB97M-V": 12.84, "PBE0-D3(BJ)": 12.92, "r²SCAN-D4": 12.97, "B2GP-PLYP-D3(BJ)": 12.76, "CCSD(T)": 12.86}], "agreement": {"margin": 0.05, "all methods": {"on_each_member's_sign": {"agree": 3, "disagree": 0}, "on_each_pair's_order": {"agree": 2, "disagree": 0, "too_close_to_tell": 1}}, "PBE0-D3(BJ) against ωB97M-V": {"on_each_member's_sign": {"agree": 3, "disagree": 0}, "on_each_pair's_order": {"agree": 3, "disagree": 0}, "mean_difference": 0.107, "mean_absolute_difference_as_percent_of_the_mean_size": 0.8, "mean_absolute_difference_in_changes_between_members_as_percent_of_their_mean_size": 42.9}, "r²SCAN-D4 against ωB97M-V": {"on_each_member's_sign": {"agree": 3, "disagree": 0}, "on_each_pair's_order": {"agree": 3, "disagree": 0}, "mean_difference": 0.167, "mean_absolute_difference_as_percent_of_the_mean_size": 1.3, "mean_absolute_difference_in_changes_between_members_as_percent_of_their_mean_size": 42.9}, "B2GP-PLYP-D3(BJ) against ωB97M-V": {"on_each_member's_sign": {"agree": 3, "disagree": 0}, "on_each_pair's_order": {"agree": 2, "disagree": 0, "too_close_to_tell": 1}, "mean_difference": -0.09, "mean_absolute_difference_as_percent_of_the_mean_size": 0.7, "mean_absolute_difference_in_changes_between_members_as_percent_of_their_mean_size": 14.3}, "CCSD(T) against ωB97M-V": {"on_each_member's_sign": {"agree": 3, "disagree": 0}, "on_each_pair's_order": {"agree": 3, "disagree": 0}, "mean_difference": 0.0367, "mean_absolute_difference_as_percent_of_the_mean_size": 0.3, "mean_absolute_difference_in_changes_between_members_as_percent_of_their_mean_size": 21.4}}}, {"quantity": "the threshold at 0 K of dissociative attachment, with the electron on what remains, in eV", "methods_and_checks": ["A threshold is the least energy that an electron has to bring for the parts at rest, with no barrier or resonance calculated, and a negative one means that the step gives out energy. Single points in PySCF, in a triple-zeta basis with diffuse functions (quadruple zeta for CCSD(T)), on ωB97X-D3(BJ) structures, with a shared spin–orbit shift and, unless the value is vertical, zero-point energy. A member may never have been made. Each ion has the lowest form that any start reached. Other isomers weren't searched for, and may lie lower. Thresholds of attachment aren't checked against measurements."], "members": [{"member": "e⁻ + P(CF3) → P⁻ + CF3", "ωB97M-V": 1.94, "PBE0-D3(BJ)": 1.84, "r²SCAN-D4": 1.79, "B2GP-PLYP-D3(BJ)": 1.87, "CCSD(T)": 1.87}, {"member": "e⁻ + PH(CF3) → PH⁻ + CF3", "ωB97M-V": 1.92, "PBE0-D3(BJ)": 1.79, "r²SCAN-D4": 1.72, "B2GP-PLYP-D3(BJ)": 1.85, "CCSD(T)": 1.85}, {"member": "e⁻ + PH2(CF3) → PH2⁻ + CF3", "ωB97M-V": 1.93, "PBE0-D3(BJ)": 1.78, "r²SCAN-D4": 1.69, "B2GP-PLYP-D3(BJ)": 1.86, "CCSD(T)": 1.86}], "agreement": {"margin": 0.05, "all methods": {"on_each_member's_sign": {"agree": 3, "disagree": 0}, "on_each_pair's_order": {"agree": 0, "disagree": 0, "too_close_to_tell": 3}}, "PBE0-D3(BJ) against ωB97M-V": {"on_each_member's_sign": {"agree": 3, "disagree": 0}, "on_each_pair's_order": {"agree": 0, "disagree": 0, "too_close_to_tell": 3}, "mean_difference": -0.127, "mean_absolute_difference_as_percent_of_the_mean_size": 6.6, "mean_absolute_difference_in_changes_between_members_as_percent_of_their_mean_size": null}, "r²SCAN-D4 against ωB97M-V": {"on_each_member's_sign": {"agree": 3, "disagree": 0}, "on_each_pair's_order": {"agree": 0, "disagree": 0, "too_close_to_tell": 3}, "mean_difference": -0.197, "mean_absolute_difference_as_percent_of_the_mean_size": 10.2, "mean_absolute_difference_in_changes_between_members_as_percent_of_their_mean_size": null}, "B2GP-PLYP-D3(BJ) against ωB97M-V": {"on_each_member's_sign": {"agree": 3, "disagree": 0}, "on_each_pair's_order": {"agree": 0, "disagree": 0, "too_close_to_tell": 3}, "mean_difference": -0.07, "mean_absolute_difference_as_percent_of_the_mean_size": 3.6, "mean_absolute_difference_in_changes_between_members_as_percent_of_their_mean_size": null}, "CCSD(T) against ωB97M-V": {"on_each_member's_sign": {"agree": 3, "disagree": 0}, "on_each_pair's_order": {"agree": 0, "disagree": 0, "too_close_to_tell": 3}, "mean_difference": -0.07, "mean_absolute_difference_as_percent_of_the_mean_size": 3.6, "mean_absolute_difference_in_changes_between_members_as_percent_of_their_mean_size": null}}}]}